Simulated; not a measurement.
{"film": "amorphous Ga–Zn oxide (Ga:Zn = 2:1)", "defect": "two H in an oxygen vacancy", "method": "Plane-wave PAW DFT in VASP 6.6.1, with the potentials In_d, Ga_d_GW, Zn, O and H, at 450 eV, in a periodic amorphous cell of about 72 metal atoms, made self-consistent at the one k-point (¼, ¼, ¼). Each run begins with a rough one in PBEsol, which in a charged cell gives a BRMIX warning, as it starts from neutral atoms. Every run is a single point at a structure that r²SCAN relaxed in our DFT code, in a cell that a learned potential had quenched. A defect's structure is a minimum from a search about one site. It needn't be the lowest there, nor its charge the stable one. The cell has one defect for about 100 O, and a uniform background cancels any charge. Its O are matched to the perfect film's by the least movement, which also names any vacant site, and a distance from the defect is from the nearest of that site and its H. r²SCAN and LAK are meta-GGAs, and HSE06 is a screened hybrid. A shift is a core electron's binding energy, as XPS sees it, less its element's mean in the perfect cell. An initial-state shift has no hole, and is that of the depth of r²SCAN's 1s level, for the metals too. A shift with the hole comes from the cost in total energy of taking an electron from one atom's O 1s, In 3d, Ga 2p or Zn 2p shell and out of the cell, while the valence electrons relax, without spin, and the atoms and the other core electrons are held. That cost less the 1s level's depth is set against its mean over eight O, or two atoms of that metal, drawn at random from the perfect cell, and the difference is added to the initial-state shift. A defect's cell is aligned with the perfect one on the levels of the half of the atoms that lie furthest from the defect. The atoms described are any hydroxyl's O, the nearest metal to any H on metal and, where electrons are trapped, the nearby metal or pair of metals whose spheres gain most s electrons in r²SCAN. Beside an H, those must also match the metals that hold the electrons in our DFT code. If that leaves no O or no metal, the most changed one is added, which is that within 4 Å whose 1s level the defect moves most, up or down. In, Ga and Zn count as bonded to O within 2.65, 2.35 and 2.5 Å, and to H within 2.45, 2.2 and 2.25, and H to O within 1.3.", "film's_making": "The film is modelled by 8 cubic, periodic and stoichiometric cells of 168 atoms, with no surface and no hydrogen of their own. A learned potential cooled each from a melt, at 10 K/ps from 1,900 to 700 K, at no pressure. r²SCAN relaxed the cells to zero pressure, though a cube keeps a shear stress of about 1 GPa, and aged them: it put a vacancy (neutral, and +2) or a proton at each O, or a hydride beside each metal atom, relaxed, undid that and relaxed again, and kept any form that was over 0.04 eV lower with no O–O or metal–metal bond. A wider search can still find lower ones. A sputtered or ALD film isn't made so, and its structure may differ.", "known_errors": "An initial-state shift can have the wrong sign beside a defect: in our first 450 or so defects, r²SCAN's hole added 0.4 to 1.0 eV at a hydroxyl, and took 0.3 to 1.0 eV from a metal with trapped electrons, 0.2 ± 0.1 from a hydride's metal and 0.1 ± 0.2 from an O beside a vacancy. Beside a charged defect that was alone, with no free carriers, the shifts would be roughly 0.2 eV higher for each positive charge and lower for each negative one, which can be 100% of them, and that isn't added. The few drawn atoms leave the zero of the shifts with a hole unsure by about 0.04 eV, or 8% of a shift of 0.5 eV. In five defects' cells, a cutoff of 600 eV or four k-points moved r²SCAN's shifts by at most 0.01 eV, or 2% of their mean size. Between gases, such shifts were within about 5% of those of PySCF with all electrons, though each metal had only two or three gases. No larger cell was tried, and no second code has repeated a film.", "lab_check": "Against hydroxyls' measured O 1s shifts in eight crystalline hydroxides and oxyhydroxides, r²SCAN's were 14% (0.16 eV) off on average, mostly too small, which passes our bar of 25%. LAK's and HSE06's were 12% off. In amorphous InGaZnO₄, ZnGa₂O₄ and ZnAl₂O₄, seven separations of O 1s from a metal's line, less the same in that metal's own oxide, were 92% (0.23 eV) off in r²SCAN, which misses that bar, though the sources themselves scatter by 0.1 to 0.3 eV. The shifts of metal–metal bonds in GaSe and InSe had the right sign and were 33% too small, but are too few for a test. No shift at a vacancy or a hydride was checked.", "series": "XPS shifts: pairs of H in oxygen vacancies in amorphous Ga–Zn oxide (Ga:Zn = 2:1)", "cell": {"name": "cell 1, site 114", "atoms_with_no_defect": "Ga48 Zn24 O96", "side_Å": 12.83, "film's_density_g/cm³": 5.08}, "charge": "+2", "hydrogen_is": "one H on metal and a hydroxyl", "metals_about_the_vacant_site_in_the_perfect_film": "Ga3", "atoms_within_4_Å_of_the_defect_or_described_below,_by_their_numbers_in_this_cell,_xyz_in_Å": "the vacant site: 0.32 0.02 -0.29; H 167: 0.00 0.00 0.00; H 168: -1.62 0.67 -2.52; O 109: -0.95 1.37 -2.58; Ga 45: 0.04 1.52 -0.83; Ga 20: -1.19 -1.32 0.03; O 159: 1.47 0.73 -1.89; Ga 33: 0.61 0.85 -3.55; O 147: -1.38 -1.67 -1.77; O 151: -3.80 -0.48 -2.89; O 139: -2.26 -0.28 1.19; O 84: -1.55 2.06 0.00; Ga 32: 2.69 -0.58 -1.40; O 165: -3.34 2.75 -2.59; Ga 35: -2.76 2.49 -4.34; O 86: -0.35 -2.65 0.96; O 161: 0.32 -0.85 -4.20; Ga 30: -1.91 1.48 1.76; Ga 4: -2.96 -2.09 -2.72; O 136: 1.92 -2.22 -1.70; Ga 37: -2.73 3.13 -0.91; O 73: -2.83 1.04 -5.41; O 133: 3.30 -0.77 0.39; O 149: 0.87 3.16 -0.54; Zn 58: 0.22 -2.33 -2.73; O 112: -0.50 2.23 2.69; O 145: 1.06 2.29 -4.54; O 117: -1.51 3.80 -4.79", "about_this_form": ["The perfect film here is a lower form of the cell, to which the search for this defect led, though the drawn atoms are the first form's.", "The film doesn't go back once this defect is undone, so its changes include a lasting rearrangement."], "atoms": [{"line": "O 1s of atom 109", "is": "a hydroxyl's O", "neighbours_(and_how_many_O_each_metal_has)": "Ga at 1.91 Å (4 O), Ga at 2.02 Å (4 O); H at 0.975 Å", "from_the_defect_Å": 0.97, "in_the_perfect_film": "Ga at 1.87 Å (4 O), Ga at 1.87 Å (4 O), Ga at 1.89 Å (4 O)", "moved_from_there_Å": 0.45, "initial-state_shift_in_r²SCAN_eV": 1.08, "of_which_the_change_from_the_perfect_film_eV": 0.46, "shift_with_the_hole_eV": {"r²SCAN": 1.76, "LAK": 1.87, "HSE06": 1.8}}, {"line": "Ga 2p of atom 45", "is": "the nearest metal to an H on metal", "neighbours": "O at 1.86, 1.88, 1.95 and 2.02 Å; H at 1.74 Å; nearest metal Ga at 2.86 Å", "from_the_defect_Å": 1.63, "in_the_perfect_film": "O at 1.82, 1.83, 1.87 and 1.87 Å; nearest metal Ga at 3.06 Å", "moved_from_there_Å": 0.28, "initial-state_shift_in_r²SCAN_eV": 0.61, "of_which_the_change_from_the_perfect_film_eV": 0.18, "shift_with_the_hole_eV": {"r²SCAN": 0.45, "LAK": 0.49, "HSE06": 0.5}}], "other_atoms_within_4_Å": {"columns": "the atom (and its neighbours), its distance from the defect in Å, its initial-state shift in r²SCAN, and the change in that from the perfect film, in eV", "rows": ["Ga 20 (4 O and 1 H, was 4 O) 1.78 0.53 0.26", "O 159 (Ga3) 2.10 0.46 -0.27", "Ga 33 (4 O) 2.46 0.32 0.12", "O 147 (Ga2Zn) 2.47 0.34 0.14", "O 151 (Ga2, was Ga2Zn) 2.49 -0.48 -0.02", "O 139 (Ga3) 2.57 0.53 0.25", "O 84 (Ga3) 2.58 0.18 0.06", "Ga 32 (4 O) 2.69 0.38 -0.27", "O 165 (Ga2Zn) 2.70 0.21 0.09", "Ga 35 (4 O) 2.82 0.33 0.06", "O 86 (Ga3) 2.84 -0.01 0.07", "O 161 (Ga2Zn) 2.98 0.47 0.05", "Ga 30 (4 O, was 5 O) 2.99 0.09 0.05", "Ga 4 (4 O) 3.07 -0.12 -0.11", "O 136 (Ga2Zn) 3.10 0.24 -0.12", "Ga 37 (4 O) 3.14 0.12 0.16", "O 73 (Ga2Zn) 3.16 -0.16 -0.33", "O 133 (Ga3) 3.16 0.75 -0.20", "O 149 (Ga2Zn) 3.20 0.22 -0.15", "Zn 58 (4 O) 3.39 0.33 -0.08", "O 112 (Ga2Zn) 3.53 -0.33 0.20", "O 145 (GaZn2) 3.73 0.03 0.22", "O 117 (GaZn3) 3.87 0.35 0.00"]}, "initial-state_shifts_in_r²SCAN_of_the_cell's_94_O_other_than_a_hydroxyl's": {"mean_change_from_the_perfect_film_of_the_15_within_4_Å_eV": 0.0, "greatest_eV": {"here": 1.07, "at_the_same_sites_in_the_perfect_film": 0.95}, "number_over_+0.8_eV": {"here": 2, "at_the_same_sites_in_the_perfect_film": 1}}, "rough_addition_to_the_shifts_beside_the_defect_if_it_were_alone,_with_no_background_or_free_carriers,_as_a_point_charge_in_the_film's_calculated_static_permittivity_eV": 0.51, "mean_seconds_for_one_hole_on_16_vCPUs,_with_the_last_two_starting_from_r²SCAN's_orbitals": {"the start in PBEsol": 214, "r²SCAN": 247, "LAK": 294, "HSE06": 2574}, "run_times": ["r²SCAN ground state, with core levels and field gradients, in VASP, 2 runs (168 to 169 atoms): 530 to 591 s each on 16 vCPUs (AMD EPYC).", "single points with a core hole in r²SCAN, then LAK, then HSE06, in VASP, 2 runs (169 atoms): 2,603 to 4,057 s each on 16 vCPUs (AMD EPYC).", "LAK ground state, with core levels and field gradients, in VASP (169 atoms): 420 s on 16 vCPUs (AMD EPYC).", "HSE06 ground state, with core levels and field gradients, in VASP (169 atoms): 2,889 s on 16 vCPUs (AMD EPYC)."]}